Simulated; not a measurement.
{"formula": "Pd14AuZn", "space_group": "Amm2", "property": "electric field gradients and quadrupole couplings", "method": {"name": "r²SCAN", "program": "our DFT code", "known_error": "These runs use our DFT code's usual PAW data, as the ground state did."}, "notes": ["The gradients are for atoms at rest. Vzz is the tensor's principal value of largest size. A coupling is the size of eQVzz/h, for the isotope's tabulated quadrupole moment Q (Stone, IAEA, INDC(NDS)-0833, 2021). A site's number counts its element's sites in the structure's order.", "Spin–orbit coupling is left out, which can move the gradients at and beside Au. In our tests it moved some heavy elements' by next to nothing, and Bi's in Bi₂Se₃ by over half.", "The gradients are those of the magnetic state, whose order, uneven filling of the orbitals or slight distortion can give a site a gradient or an asymmetry that the structure's symmetry forbids. Where it makes a site's atoms differ, the largest is given. An NQR line leaves out the hyperfine field of that order, which would split it."], "caution": "Some of these results are doubtful; see the notes after them.", "values": {"sites": {"Pd1": {"Vzz_1e21_V_per_m2": -0.9, "asymmetry": 0.1, "isotope": "105Pd", "quadrupole_coupling_size_MHz": 14.3, "highest_NQR_line_MHz": 4.28}, "Pd2": {"Vzz_1e21_V_per_m2": 0.41, "asymmetry": 0.76, "isotope": "105Pd", "quadrupole_coupling_size_MHz": 6.62, "highest_NQR_line_MHz": 1.82}, "Pd3": {"Vzz_1e21_V_per_m2": -2.3, "asymmetry": 0.48, "isotope": "105Pd", "quadrupole_coupling_size_MHz": 36.7, "highest_NQR_line_MHz": 10.6}, "Pd4": {"Vzz_1e21_V_per_m2": -1.15, "asymmetry": 0.1, "isotope": "105Pd", "quadrupole_coupling_size_MHz": 18.4, "highest_NQR_line_MHz": 5.51}, "Pd5": {"Vzz_1e21_V_per_m2": -0.74, "asymmetry": 0.81, "isotope": "105Pd", "quadrupole_coupling_size_MHz": 11.9, "highest_NQR_line_MHz": 3.24}, "Pd6": {"Vzz_1e21_V_per_m2": -2.32, "asymmetry": 0.31, "isotope": "105Pd", "quadrupole_coupling_size_MHz": 37.0, "highest_NQR_line_MHz": 10.9}, "Pd7": {"Vzz_1e21_V_per_m2": -1.77, "asymmetry": 0.41, "isotope": "105Pd", "quadrupole_coupling_size_MHz": 28.3, "highest_NQR_line_MHz": 8.23}, "Au": {"Vzz_1e21_V_per_m2": 8.42, "asymmetry": 0.25, "Vzz_axis": "along b (towards a neighbouring Zn)", "isotope": "197Au", "quadrupole_coupling_size_MHz": 111, "highest_NQR_line_MHz": 56.3}, "Zn": {"Vzz_1e21_V_per_m2": 0.88, "asymmetry": 0.75, "isotope": "67Zn", "quadrupole_coupling_size_MHz": 2.61, "highest_NQR_line_MHz": 0.719}}}, "structure": {"cell": {"a": 9.096, "b": 5.524, "c": 9.569}, "sites": [["Pd", "2a", 0, 0, 0], ["Pd", "2a", 0, 0, 0.5004], ["Pd", "4c", 0.2477, 0, 0.1659], ["Pd", "4c", 0.2531, 0, 0.6678], ["Pd", "4d", 0, 0.2493, 0.7504], ["Pd", "4e", 0.5, 0.2488, 0.0819], ["Pd", "8f", 0.2514, 0.2473, 0.9163], ["Au", "2b", 0.5, 0, 0.3313], ["Zn", "2b", 0.5, 0, 0.8324]], "relaxed_in": "r²SCAN", "starting_structure": "a calculated one from the Alexandria database"}, "ground_state": {"method": "r²SCAN", "program": "our DFT code", "energy_above_hull_meV_per_atom": 25, "magnetic_order": "ferromagnetic", "kind_of_order_is_decided_in_this_method": false}, "notes_on_the_results": {"notes": ["By Löwdin's projections in our DFT code, Au's d orbitals hold 9.72 electrons, and dxy + dx²−y² − (dxz + dyz)/2 − dz² is −0.01, with z along the axis of Vzz. These counts move charge from anions to cations, so they compare only between sites with like neighbours, and to about 0.03 electron. A positive imbalance makes Vzz more positive, but uneven p orbitals, which aren't counted, often outweigh it.", "The gradient at Pd1, Pd2, Pd3, Pd4, Pd5, Pd6 and Pd7 is what is left of large parts that cancel. In our repeats of gradients over 0.3 × 10²¹ V/m² that passed our other checks, our DFT code's and VASP's sizes differed by over a quarter at 3 of 36 sites of Pd.", "The gradient at Au is less sure than the known error says. Those of linear gold(I) were 11 to 38% too small, and those of square-planar gold(III) up to 1.9 mm/s off, most of all where the measured one is near zero.", "At Pd1, Pd2, Pd3, Pd4, Pd5, Pd6, Pd7 and Zn, a coarser mesh of k-points may change the gradient by up to a quarter, or by 0.04 × 10²¹ V/m² where it is small.", "Where the asymmetry is near 1, Vzz's sign and axis say little.", "The remaining notes are on the crystal's structure and ground state.", "The magnetic order is undecided, since the lowest states are too close to rank with confidence. DFT often gives a metal weak moments that the real one lacks, so this one's may not be real."]}, "run_times": {"this_property": ["Our DFT code, r²SCAN single point with electric field gradients (16 atoms, 768 k-points, spin-polarised): 2.0 min on 16 vCPUs (Intel Xeon).", "Our DFT code, r²SCAN single point with electric field gradients on a coarser k-mesh as a check (16 atoms, 384 k-points, spin-polarised): 98 s on 16 vCPUs (Intel Xeon).", "Our DFT code, r²SCAN single point (16 atoms, 960 k-points, spin-polarised): 6.7 min on 16 vCPUs (Intel Xeon).", "Together these used 2.8 vCPU-hours."]}}